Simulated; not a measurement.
{"formula": "BiSbS3", "space_group": "Pnma", "property": "refractive index and optical absorption", "method": {"name": "r²SCAN with spin–orbit coupling, by independent particles, with the shift that would give HSE06's gap without the coupling, and without excitons, local fields or phonons", "program": "dft", "known_error": "In our tests it missed 15 measured gaps of compounds of Tl, Pb or Bi by 0.4 eV on average, mostly too low, and eight refractive indices were 4% too high."}, "notes": ["Each transition is smeared by 0.1 eV, which limits how well an onset is placed.", "Local fields would lower the index and the absorption most for light polarised perpendicular to its chains.", "The remaining notes are on the crystal's structure and ground state.", "Without spin–orbit coupling, the gap in r²SCAN+rVV10 of a compound of Pb, Bi or Po can be far wider than the real one, as it is in PbTe and Bi₂Te₃.", "With spin–orbit coupling a gap in r²SCAN+rVV10 is usually too narrow, so it needn't be nearer the real one than the gap without."], "caution": "Some of these results are doubtful; see the notes after them.", "values": {"refractive_index_at_long_wavelengths": 3.4, "electronic_permittivity": 11.6, "refractive_index_at_589_nm": 4.17, "refractive_index_at_589_nm_by_polarisation": {"along a": 4.34, "along b": 4.34, "along c": 3.8}, "birefringence_at_long_wavelengths": 0.351, "birefringence_at_589_nm": 0.542, "abbe_number": null, "onset_of_direct_absorption_at_1_per_μm_eV": 1.54, "onset_above_band_gap_eV": 0.12, "onset_of_direct_absorption_at_10_per_μm_eV": 2.01, "direct_absorption_at_589_nm_per_μm": 13, "efficiency_of_an_ideal_solar_cell_0.5_μm_thick_by_direct_absorption_percent": 29.1}, "structure": {"cell": {"a": 10.571, "b": 3.935, "c": 12.783}, "sites": [["Bi", "4c", 0.1668, 0.25, 0.0334], ["Sb", "4c", 0.0325, 0.25, 0.6404], ["S", "4c", 0.1383, 0.25, 0.4653], ["S", "4c", 0.3216, 0.25, 0.2059], ["S", "4c", 0.4641, 0.25, 0.6245]], "relaxed_in": "r²SCAN+rVV10", "starting_structure": "a calculated one from the Alexandria database"}, "ground_state": {"method": "r²SCAN+rVV10", "program": "dft", "energy_above_hull_meV_per_atom": 25, "magnetic_order": "none"}, "notes_on_the_results": {"notes": ["Every transition is moved up by 0.35 eV, which without the coupling would make the least direct gap 1.89 eV, as in HSE06. The coupling narrows r²SCAN's least direct gap by 0.45 eV, to 1.09 eV, which the shift makes 1.44 eV. It narrows r²SCAN's band gap by 0.45 eV, and the same change turns the 1.86 eV in HSE06 into 1.41 eV.", "The polarisations' onsets lie close together: their spread, from where one reaches 1 per μm to where all do, is 0.05 eV.", "Up to 8 eV, the mean ε₂, smoothed, has a peak of 19 at 3.6 eV.", "Light of 589 nm lies above the direct gap, so the index there is the real part of a complex one, which we haven't tested and which can change fast with the wavelength. The mean index rises by 0.2340 from 656 to 486 nm, for an Abbe number of 13.5, which doesn't count, since the crystal absorbs at or near those wavelengths.", "Sunlight (AM1.5G) offers 32.4 mA/cm² above the band gap of 1.41 eV, of which a film 500 nm thick on a mirror, with no reflection at its front, absorbs 28.4. With only the radiative loss of a perfect absorber with that gap, a film's efficiency would be 29.1%.", "Without the coupling, by the same functional and shift, absorption would reach 1 per μm at 2.04 eV, which is 0.18 eV above its band gap of 1.86 eV; the spread between polarisations would be 0.14 eV; at 589 nm the absorption would be 1.4 per μm and the index 4.02; a film's efficiency would be 20.5%.", "The remaining notes are on the crystal's structure and ground state.", "Another structure of this formula, one from the Materials Project in space group Pnma too but with its atoms arranged differently, lies 23 meV per atom below the crystal."]}, "run_times": {"this_property": ["r²SCAN single point, 2 runs (20 atoms): 12 s (20 k-points) and 29 s (84 k-points) on 4 vCPUs (AMD EPYC).", "r²SCAN single point with band energies, 3 runs (20 atoms, 20 k-points): from 6 s (bands at 22 k-points) to 11 s (bands at 43 k-points) on 16 vCPUs (AMD EPYC), summing to 25 s.", "HSE06 single point with band energies (20 atoms, 32 k-points, bands at 4 k-points): 35 s on 32 vCPUs (AMD EPYC).", "r²SCAN+SOC single point with band energies (20 atoms, 20 k-points, with a search for the band edges over many further k-points): 41 s on 16 vCPUs (Intel Xeon).", "r²SCAN+SOC single point with independent-particle optics (20 atoms, 32 k-points, 864-point k-mesh for the optics, 192 empty bands): 48 min on 32 vCPUs (AMD EPYC).", "r²SCAN single point with independent-particle optics (20 atoms, 32 k-points, 864-point k-mesh for the optics, 96 empty bands): 3.3 min on 16 vCPUs (AMD EPYC).", "r²SCAN single point with independent-particle optics (20 atoms, 40 k-points, 96 empty bands): 11 min on 4 vCPUs (AMD EPYC).", "Together these used 28 vCPU-hours."]}}